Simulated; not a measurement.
{"formula": "La", "space_group": "P6_3/mmc", "property": "a first look at the mean thermal expansion and, from orthorhombic up, each axis's", "method": {"name": "quasi-harmonic phonons in a learned potential, starting from the crystal as relaxed in r²SCAN", "program": "the learned potential PET-MAD", "settings": {"potential": "PET-MAD"}, "in_general": "The potential, not DFT, relaxes the crystal, whose phonons are calculated with it pulled and pushed. Grüneisen's relation gives the expansion, at the volume of 0 K. A potential's phonons can change erratically with strain. Which axis expands most is often wrong. The potential gives the forces and stresses. Our own scripts relax the crystal and take its compliance and force constants by finite differences, phonopy interpolates those, and the scripts sum over the modes."}, "structure": {"cell": {"a": 3.781, "c": 12.035}, "sites": [["La", "2a", 0, 0, 0], ["La", "2c", "1/3", "2/3", 0.25]], "relaxed_in": "r²SCAN", "starting_structure": "a measured one from the Crystallography Open Database"}, "values": {"mean_linear_thermal_expansion_at_300_K_by_a_learned_potential_in_10⁻⁶/K": null, "mean_linear_thermal_expansion_from_300_to_1000_K_by_a_learned_potential_in_10⁻⁶/K": null, "mean_Grüneisen_parameter_at_300_K_by_a_learned_potential": null, "thermal_pressure_coefficient_at_300_K_by_a_learned_potential_in_MPa/K": null, "Reuss_bulk_modulus_at_300_K_by_a_learned_potential_in_GPa": null, "heat_capacity_at_constant_pressure_at_300_K_by_a_learned_potential_in_J/(K·mol_of_atoms)": null, "thermal_expansion_along_a_at_300_K_by_a_learned_potential_in_10⁻⁶/K": null, "thermal_expansion_along_b_at_300_K_by_a_learned_potential_in_10⁻⁶/K": null, "thermal_expansion_along_c_at_300_K_by_a_learned_potential_in_10⁻⁶/K": null}, "notes_on_the_results": {"notes": ["Thermal expansion, quasi-harmonic to first order, in the learned potential PET-MAD, which learned r²SCAN: not settled, since on a structure that the potential relaxed and DFT didn't, the crystal's phonons, averaged over its pulls and pushes, have an imaginary mode of 43i cm⁻¹ at q = (0.48, 0.02, 0.06). It may be unstable, or turn so under a slight strain, but a potential can also invent such a mode. Here q is in the reciprocal axes of the conventional cell."]}, "run_times": {"this_calculation": ["The learned potential PET-MAD, relaxation (4 atoms): 15 s on 4 vCPUs (AMD EPYC).", "The learned potential PET-MAD, relaxation, and quasi-harmonic phonons in supercells (4-atom unit cell): 47 s on 4 vCPUs (AMD EPYC).", "Together these used 4.1 vCPU-minutes."]}}